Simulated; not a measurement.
{"formula": "Cs2In2(Te4O10)(TeO3)2", "space_group": "P-1", "property": "relaxed structure and ground state", "method": {"name": "HSEsol", "program": "dft", "in_general": "The crystal is relaxed with density functional theory in a plane-wave PAW code, using HSEsol, a hybrid of PBEsol with a quarter of exact exchange at short range, with spin. DFT starts from a learned potential's guess (PET-MAD or PET-OMat) where that lies near the starting structure, and from the starting structure too where the guess goes far. A few collinear magnetic orders are tried wherever a moment survives, and the relaxation keeps the starting symmetry unless such an order lowers it. All this is at 0 K, for perfectly ordered crystals, without zero-point energy, spin–orbit coupling, a Hubbard U or long-range dispersion forces. Here r²SCAN relaxes each crystal first and searches its magnetic orders. HSEsol then relaxes it again on a coarser k-mesh, and its energy is corrected to the usual mesh by the change that r²SCAN shows between the two. In HSE06, where we tested it, that leaves an error of about 2 meV per atom in an insulator, and up to 20 in a metal. Where both functionals give a crystal no moments and a gap of over 0.15 eV, and r²SCAN shows that the coarser mesh displaces its structure, that is corrected in the same way.", "caveats": ["HSEsol keeps HSE06's screening length, which HSE06's authors chose partly by its agreement with 13 solids' measured band gaps, and this crystal may have been among them."]}, "notes": ["Its formula, as written here, counts as 2 formula units."], "structure": {"cell": {"a": 5.779, "b": 7.794, "c": 11.173, "alpha": 78.41, "beta": 89.65, "gamma": 71.47}, "sites": [["Cs", "2i", 0.1514, 0.621, 0.3369], ["In", "1a", 0, 0, 0], ["In", "1f", 0.5, 0, 0.5], ["Te", "2i", 0.0586, 0.8362, 0.6501], ["Te", "2i", 0.2178, 0.5201, 0.9203], ["Te", "2i", 0.483, 0.0292, 0.1607], ["O", "2i", 0.1073, 0.4747, 0.1019], ["O", "2i", 0.1829, 0.2248, 0.4227], ["O", "2i", 0.1688, 0.7666, 0.9189], ["O", "2i", 0.225, 0.5892, 0.7336], ["O", "2i", 0.2532, 0.1231, 0.9066], ["O", "2i", 0.2701, 0.8966, 0.1515], ["O", "2i", 0.2588, 0.835, 0.5198], ["O", "2i", 0.4017, 0.0624, 0.6765]], "relaxed_in": "HSEsol", "starting_structure": "a measured one from the Crystallography Open Database", "before_relaxation": {"space_group": "P-1", "cell": {"a": 5.808, "b": 7.746, "c": 11.288, "alpha": 79.55, "beta": 89.42, "gamma": 69.38}, "sites": [["Cs", "2i", 0.1813, 0.61, 0.3391], ["In", "1a", 0, 0, 0], ["In", "1f", 0.5, 0, 0.5], ["Te", "2i", 0.0766, 0.8259, 0.6523], ["Te", "2i", 0.2215, 0.5085, 0.9205], ["Te", "2i", 0.4861, 0.0241, 0.1659], ["O", "2i", 0.1107, 0.465, 0.1026], ["O", "2i", 0.1648, 0.2218, 0.4293], ["O", "2i", 0.184, 0.7561, 0.9228], ["O", "2i", 0.2338, 0.5731, 0.7342], ["O", "2i", 0.2395, 0.1287, 0.9023], ["O", "2i", 0.2743, 0.8955, 0.1481], ["O", "2i", 0.2936, 0.8137, 0.5306], ["O", "2i", 0.4068, 0.0767, 0.6727]]}}, "values": {"volume_Å3_per_atom": 17.94, "density_g_per_cm3": 5.4, "formation_energy_eV_per_atom": -1.311, "band_gap_eV": 4.35, "least_direct_gap_eV": 4.43, "magnetic_order": "none"}, "measured": ["Measured at 298 K: a = 5.808 Å, b = 7.746 Å, c = 11.288 Å, α = 79.55°, β = 89.42° and γ = 69.38° (Bae et al., Inorganic Chemistry, 2014; COD 4341257). The relaxed volume is the same. In the measured cell, the relaxed fractional coordinates put every atom within 0.23 Å of its measured place."], "notes_on_the_results": {"notes": ["Relaxed Cs₂In₂(Te₄O₁₀)(TeO₃)₂ (its formula unit is taken as CsInTe₃O₈): space group P-1, 26 atoms in the primitive cell, 17.94 Å³ per atom, 5.40 g/cm³", "Neighbours: Cs has 9 O at 2.92 to 3.61 Å [2 more O at 4.08 to 4.11 Å]. In1 and In2 have 6 O at 2.13 to 2.16 Å [InO₆ octahedron, angles 85 to 95°]. Te1 and Te3 have 3 O at 1.85 to 1.90 Å [TeO₃ trigonal pyramid]. Te2 has 4 O at 1.85 to 2.12 Å. O1 has 2 Te at 1.88 and 2.12 Å (103° apart) and 1 Cs at 3.11 Å. O2 has 1 Te at 1.85 Å, 1 In at 2.13 Å (Te–O–In 116°) and 2 Cs at 2.99 and 3.49 Å. O3 has 1 Te at 1.85 Å and 1 In at 2.15 Å (Te–O–In 147°). O4 has 2 Te at 1.90 and 2.05 Å (119° apart) and 2 Cs at 3.29 and 3.61 Å. O5 and O8 have 1 Te at 1.86 to 1.87 Å, 1 In at 2.15 to 2.16 Å (Te–O–In 118 to 138°) and 1 Cs at 3.34 to 3.43 Å. O6 and O7 have 1 Te at 1.85 to 1.86 Å, 1 In at 2.15 to 2.16 Å (Te–O–In 117 to 120°) and 1 Cs at 2.92 to 3.06 Å.", "Formation energy: −1.311 eV per atom, from bcc Cs (space group Im-3m), tetragonal In (space group I4/mmm), trigonal Te (space group P3_121) and O₂ molecules.", "Magnetism: no moments.", "r²SCAN had relaxed the crystal to 18.42 Å³ per atom.", "Band gap (HSEsol): 4.35 eV, indirect, from a point near k = (0.19, 0.54, 0.44) to a point near k = (0.5, 0.3, 0.33). The least direct gap is 4.43 eV, at a point near k = (0.42, 0.62, 0.56). On this structure r²SCAN's gap is 3.60 eV, and its least direct gap is 3.67 eV. Here k is in the reciprocal axes of the conventional cell."]}, "run_times": {"this_calculation": ["The learned potential PET-MAD, first guess at the structure, which DFT may not use (26 atoms): 19 s on 4 vCPUs (Intel Xeon).", "r²SCAN single point, 3 runs (26 atoms): from 10 s (24 k-points, spin-polarised) to 22 s (100 k-points) on 16 vCPUs (AMD EPYC), summing to 46 s.", "r²SCAN single point (26 atoms, 8 k-points): 15 s on 4 vCPUs (Intel Xeon).", "r²SCAN relaxation (26 atoms, 24 k-points, 7 steps): 12 s on 16 vCPUs (AMD EPYC).", "HSEsol relaxation (26 atoms, 8 k-points, 10 steps): 18 min on 16 vCPUs (Intel Xeon).", "r²SCAN single point with band energies, 3 runs (26 atoms, 24 k-points): from 12 s (bands at 15 k-points) to 16 s (bands at 53 k-points) on 16 vCPUs (AMD EPYC), summing to 44 s.", "HSEsol single point with band energies (26 atoms, 18 k-points, bands at 3 k-points): 3.9 min on 16 vCPUs (AMD EPYC).", "Together these used 6.5 vCPU-hours."]}}